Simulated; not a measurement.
{"formula": "Cs4HBrCl2", "space_group": "P2/m", "property": "band gap", "method": {"name": "HSE06, without phonons or spin–orbit coupling, but for the values that name the coupling", "program": "dft"}, "notes": ["Coordinates of k are in the reciprocal axes of the conventional cell."], "structure": {"cell": {"a": 8.462, "b": 4.887, "c": 8.476, "beta": 109.42}, "sites": [["Cs", "2m", 0.2514, 0, 0.7655], ["Cs", "2n", 0.2434, 0.5, 0.2353], ["H", "1a", 0, 0, 0], ["Br", "1f", 0, 0.5, 0.5], ["Cl", "1e", 0.5, 0.5, 0], ["Cl", "1g", 0.5, 0, 0.5]], "relaxed_in": "r²SCAN+rVV10", "starting_structure": "a calculated one from the Alexandria database"}, "values": {"band_gap_eV": 4.3, "gap_type": "indirect", "valence_top_at": "zone-boundary point k = (0.5, 0.5, 0)", "conduction_bottom_at": "Γ", "least_direct_gap_eV": 4.38, "least_direct_gap_at": "zone-boundary point k = (0.5, 0.5, −0.5)", "band_gap_with_spin_orbit_eV": 4.3}, "ground_state": {"method": "r²SCAN+rVV10", "program": "dft", "energy_above_hull_meV_per_atom": 52, "band_gap_eV": 3.52, "magnetic_order": "none"}, "notes_on_the_results": {"notes": ["Spin–orbit coupling doesn't change the gap in r²SCAN on this structure, and so is taken not to change HSE06's."], "on_the_method": {"known_error": "In our tests on ten ionic halides to which it gave 4 to 6 eV, HSE06 was 1.1 to 2.6 eV narrower than the measured band gap."}}, "run_times": {"this_property": ["HSE06 single point with band energies (8 atoms, 16 k-points, bands at 1 k-point): 8 s on 16 vCPUs (Intel Xeon).", "r²SCAN single point, 2 runs (8 atoms): 10 s (32 k-points) and 16 s (120 k-points) on 4 vCPUs (Intel Xeon).", "r²SCAN single point with band energies, 2 runs (8 atoms, 32 k-points): 16 s (bands at 69 k-points) and 18 s (bands at 52 k-points) on 4 vCPUs (Intel Xeon).", "r²SCAN+SOC single point with band energies (8 atoms, 32 k-points, with a search for the band edges over many further k-points): 8 s on 16 vCPUs (Intel Xeon).", "Together these used 8.3 vCPU-minutes.", "Of these, the runs added for a study of the band edges with spin–orbit coupling (methods run: r²SCAN, r²SCAN+SOC) used 6.1 vCPU-minutes.", "A calculation may also rest on runs that weren't added for it."]}}